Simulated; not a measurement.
{"material": "amorphous Si₇₉B₁₃Mg₈ oxynitride with 59% N", "family": "silicate glasses and oxynitrides", "design": {"base": "Si", "second": "B", "second_percent": 13, "third": "Mg", "third_percent": 8, "fourth": null, "fourth_percent": 0, "nitrogen": 59}, "nominal_atomic_percent": {"B": 5.34, "Mg": 3.29, "N": 34.74, "O": 24.14, "Si": 32.48}, "method": "One cell of this glass, which learned potentials quenched from the melt and DFT then relaxed. One cell's values scatter about the glass's. Springs kept the hot anions from pairing. So fast a quench leaves more disorder than a real glass has, and the composition may really crystallise or unmix. VASP then calculated the cells in r²SCAN+rVV10 at one k-point, without spin. A cell counts as relaxed if no force is over 0.15 eV/Å. A learned potential proposes how the ions follow a strain or a field, and directions in which it slides are pinned. That can leave one cell's modulus a fifth too high. The moduli are Voigt's averages, an upper bound. Neighbours are counted within 1.32 times the cation's usual distance to its three nearest anions, and their means are over the cations. The mean bond length averages each kind of bond's median. The formation energy is from the elements' crystals and molecules, whose runs had their own cutoff and k-meshes, with no correction. The electrons' responses are plain r²SCAN's. The spectrum is of independent electrons on a finer mesh, with the empty bands raised by HSE06's shift. Tauc's line is fitted where α is 30,000 to 200,000 per cm, and no gap is given where it ends well below the cells' lowest transitions. The index is at 633 nm, from ε∞ in a finite field, with that spectrum's dispersion.", "check_against_measurements": {"summary": "Against measurements on dense films and bulk glasses of oxides and oxynitrides, this method's mean error, and its root-mean-square error in a change, were: density 1% low and 5% (45 cases); Young's modulus 18% low and 21% (29 cases); index 1% high and 3% (34 cases); dielectric constant κ 3% low and 37% (76 cases); Tauc gap 13% low and 23% (31 cases, and 1 with no value). Over amorphous materials of all sorts, they were 1% high and 2% for 50 bond lengths, and 1% high and 13% for 53 coordination numbers. No formation energy or thermal conductivity was compared.", "properties": {"density": {"bar": "met", "least_change_taken_as_resolved": "12%"}, "Young's modulus": {"bar": "missed, with an error in a change of 21% (23% among films), against a bar of 11% and 64% for predicting no change", "least_change_taken_as_resolved": "26%"}, "refractive index": {"bar": "missed, with an error in a change of 4.1% among films, against a bar of 3.5% and 19% for predicting no change", "least_change_taken_as_resolved": "7%"}, "dielectric constant κ": {"bar": "missed, with an error in a change of 37% (45% among films), against a bar of 15% and 90% for predicting no change", "least_change_taken_as_resolved": "57%"}, "Tauc gap": {"bar": "missed, with an error in a change of 23%, against a bar of 9% and 39% for predicting no change", "least_change_taken_as_resolved": "26%"}, "mean bond length": {"bar": "missed, with an error in a change of 2.7% among films, against a bar of 2% and 22% for predicting no change", "least_change_taken_as_resolved": "4%"}, "mean coordination number": {"bar": "missed, with an error in a change of 13% (15% among films), against a bar of 10% and 69% for predicting no change", "least_change_taken_as_resolved": "17%"}}}, "caution": "Some of these results are doubtful; see the notes after them.", "atoms_in_the_cell": {"B": 5, "Mg": 4, "N": 35, "O": 23, "Si": 32}, "density_g_per_cm3": 2.663, "youngs_modulus_gpa": 145.663, "mean_coordination": 3.951, "mean_bond_length_angstrom": 1.731, "formation_energy_ev_per_atom": -1.7, "bulk_modulus_gpa": 96.633, "shear_modulus_gpa": 58.323, "failures": [], "structure_from_the_learned_potential": {"cubic_cell_side_angstrom": 10.619, "positions_angstrom": {"B": [[10.14, 9.454, 4.16], [5.778, 2.216, 10.558], [5.16, 1.559, 6.608], [4.315, 3.197, 4.086], [5.113, 5.319, 8.921]], "Mg": [[5.134, 9.064, 7.141], [9.053, 7.458, 0.926], [1.017, 0.934, 4.234], [1.068, 8.753, 8.454]], "N": [[6.626, 1.621, 6.3], [5.636, 3.028, 3.855], [8.427, 6.784, 7.798], [10.54, 8.839, 0.817], [10.125, 3.855, 1.033], [2.19, 7.911, 9.843], [6.067, 1.654, 9.229], [0.437, 9.297, 5.046], [0.695, 2.534, 8.111], [4.481, 0.34, 6.627], [2.38, 7.606, 1.951], [6.397, 5.017, 8.909], [4.443, 2.855, 7.11], [1.66, 2.27, 0.267], [0.502, 7.308, 6.938], [3.917, 0.873, 1.655], [3.209, 1.271, 9.244], [9.296, 0.665, 7.308], [2.48, 7.196, 4.785], [10.421, 2.239, 5.404], [8.781, 5.458, 10.374], [7.08, 9.783, 7.916], [0.663, 0.12, 9.089], [4.566, 2.994, 10.463], [1.428, 10.469, 2.491], [9.36, 9.937, 3.136], [3.825, 5.652, 8.94], [3.064, 3.391, 4.581], [4.723, 7.327, 0.535], [5.974, 9.9, 0.05], [10.559, 4.585, 4.205], [7.344, 7.69, 9.866], [8.698, 6.048, 2.422], [6.338, 1.633, 1.153], [7.748, 1.745, 3.616]], "O": [[2.11, 4.477, 6.843], [4.801, 8.195, 8.879], [4.36, 5.373, 5.708], [9.063, 6.485, 5.193], [7.328, 3.885, 1.771], [4.278, 9.284, 2.424], [5.058, 7.92, 5.683], [1.173, 2.592, 2.866], [4.58, 6.757, 3.313], [1.619, 0.823, 6.312], [9.547, 8.977, 8.684], [0.457, 6.362, 0.64], [0.701, 4.975, 9.13], [7.81, 10.139, 5.196], [0.25, 7.119, 3.408], [10.061, 1.12, 1.363], [10.072, 4.678, 6.842], [3.086, 0.093, 4.37], [2.099, 5.185, 2.911], [6.58, 10.165, 2.726], [8.064, 3.795, 5.323], [2.528, 9.096, 6.653], [8.426, 0.394, 9.885]], "Si": [[7.04, 2.579, 4.958], [3.04, 10.421, 2.702], [5.772, 8.276, 10.242], [10.477, 5.092, 10.486], [4.481, 2.304, 8.781], [9.654, 0.001, 8.879], [3.554, 4.075, 6.245], [10.579, 10.201, 1.775], [8.081, 8.344, 8.431], [7.657, 6.008, 9.2], [7.845, 0.022, 3.624], [6.761, 2.563, 2.457], [5.551, 0.095, 1.527], [1.486, 3.946, 3.718], [0.83, 4.166, 7.762], [1.283, 7.815, 0.622], [9.698, 6.053, 3.741], [0.156, 1.471, 6.849], [9.707, 6.482, 6.696], [4.194, 6.854, 4.944], [6.858, 0.171, 9.466], [8.619, 4.746, 1.381], [1.816, 6.766, 3.277], [3.651, 7.143, 9.664], [9.705, 3.712, 5.384], [4.071, 7.664, 2.045], [2.981, 10.578, 6.027], [1.427, 8.117, 5.793], [1.515, 1.532, 9.291], [0.39, 2.442, 1.37], [3.332, 1.858, 0.341], [7.738, 0.281, 6.642]]}}, "structure_relaxed_by_dft": {"cubic_cell_side_angstrom": 10.597, "positions_angstrom": {"B": [[10.113, 9.399, 4.164], [5.791, 2.219, 10.545], [5.155, 1.561, 6.589], [4.295, 3.199, 4.061], [5.088, 5.273, 8.901]], "Mg": [[5.11, 9.048, 7.125], [9.047, 7.434, 0.92], [1.006, 0.922, 4.246], [1.058, 8.737, 8.432]], "N": [[6.614, 1.622, 6.285], [5.623, 3.037, 3.851], [8.404, 6.756, 7.777], [10.514, 8.833, 0.788], [10.107, 3.856, 1.047], [2.194, 7.898, 9.81], [6.076, 1.658, 9.206], [0.436, 9.3, 5.063], [0.702, 2.54, 8.091], [4.472, 0.349, 6.642], [2.381, 7.6, 1.938], [6.373, 4.987, 8.913], [4.442, 2.866, 7.098], [1.648, 2.281, 0.274], [0.514, 7.279, 6.932], [3.897, 0.899, 1.67], [3.207, 1.281, 9.244], [9.272, 0.668, 7.307], [2.489, 7.194, 4.773], [10.389, 2.233, 5.396], [8.763, 5.433, 10.344], [7.06, 9.762, 7.902], [0.667, 0.125, 9.071], [4.577, 3.002, 10.45], [1.413, 10.438, 2.504], [9.343, 9.893, 3.132], [3.798, 5.6, 8.9], [3.049, 3.374, 4.59], [4.716, 7.279, 0.513], [5.943, 9.867, 0.04], [10.528, 4.584, 4.19], [7.329, 7.659, 9.836], [8.659, 6.044, 2.418], [6.317, 1.601, 1.158], [7.731, 1.732, 3.616]], "O": [[2.096, 4.503, 6.809], [4.79, 8.145, 8.835], [4.368, 5.371, 5.685], [9.038, 6.504, 5.179], [7.313, 3.862, 1.762], [4.283, 9.281, 2.351], [5.08, 7.913, 5.662], [1.17, 2.583, 2.877], [4.584, 6.754, 3.295], [1.628, 0.843, 6.285], [9.531, 8.952, 8.646], [0.455, 6.36, 0.641], [0.7, 4.975, 9.111], [7.798, 10.102, 5.198], [0.249, 7.115, 3.4], [10.029, 1.126, 1.374], [10.046, 4.673, 6.821], [3.107, 0.074, 4.365], [2.092, 5.176, 2.894], [6.567, 10.123, 2.729], [8.038, 3.813, 5.295], [2.522, 9.08, 6.658], [8.41, 0.359, 9.894]], "Si": [[7.019, 2.585, 4.947], [3.026, 10.411, 2.698], [5.756, 8.244, 10.207], [10.46, 5.082, 10.471], [4.488, 2.306, 8.772], [9.636, 0.0, 8.872], [3.553, 4.082, 6.241], [10.548, 10.18, 1.771], [8.062, 8.32, 8.405], [7.636, 5.98, 9.175], [7.834, 0.008, 3.623], [6.743, 2.54, 2.453], [5.516, 0.062, 1.534], [1.484, 3.944, 3.728], [0.828, 4.17, 7.739], [1.283, 7.811, 0.608], [9.666, 6.054, 3.73], [0.157, 1.467, 6.839], [9.687, 6.474, 6.677], [4.205, 6.848, 4.926], [6.842, 0.171, 9.453], [8.594, 4.737, 1.383], [1.818, 6.759, 3.267], [3.634, 7.095, 9.62], [9.674, 3.705, 5.361], [4.07, 7.639, 2.019], [2.982, 10.56, 6.025], [1.425, 8.101, 5.787], [1.516, 1.54, 9.274], [0.387, 2.444, 1.385], [3.323, 1.883, 0.354], [7.72, 0.287, 6.635]]}}, "notes_on_the_results": {"known_limit": "Over the 6 cells of amorphous Si₇₉B₁₃Mg₈ oxynitride with 59% N, 5 of the 32 B atoms have only two neighbours. The learned potential's fast quench often leaves such atoms, so boron's coordination here, and the properties that depend on it, needn't be a real glass's. "}, "run_times": ["melt and quench on the learned potential PET-MAD-S 1.6 (with VASP's single points, to correct its pressure), 6 runs (99 to 104 atoms): 5,242 to 5,944 s each on 4 vCPUs (AMD EPYC).", "r²SCAN+rVV10 relaxation in VASP, 6 runs (99 to 104 atoms): 220 to 457 s each on 16 vCPUs (AMD EPYC, Intel Xeon).", "r²SCAN response to a field in VASP, 4 runs (100 to 104 atoms): 680 to 1,444 s each on 16 vCPUs (AMD EPYC, Intel Xeon).", "r²SCAN+rVV10 force constants in VASP, 4 runs (100 to 104 atoms): 413 to 630 s each on 16 vCPUs (AMD EPYC, Intel Xeon).", "r²SCAN+rVV10 elastic constants in VASP, 6 runs (99 to 104 atoms): 578 to 929 s each on 16 vCPUs (AMD EPYC, Intel Xeon).", "HSE06 levels in VASP, 4 runs (100 to 104 atoms): 111 to 143 s each on 16 vCPUs (AMD EPYC).", "r²SCAN optical spectrum in VASP, 4 runs (100 to 104 atoms): 490 to 582 s each on 16 vCPUs (AMD EPYC)."]}